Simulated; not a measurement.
{"guest": "Ge", "face": "Rh(211)", "about": "Ge in place of Rh, from the face inwards. That bears on whether it gathers at the face of a growing film of Rh, or is buried in it. The face was cut from the crystal with a = 3.81 Å. It has (111) terraces three atoms wide, between (100) steps. In r²SCAN+rVV10 a thinner clean slab has a lower magnetic state, which isn't used.", "method": "Plane-wave PAW DFT in VASP 6.6.1, with its usual datasets at 450 eV. rev-vdW-DF2 made the structures, from the proposals of the learned potential PET-MAD. RPBE, BEEF-vdW and r²SCAN+rVV10 are single points on those, with all lengths scaled to each one's own lattice. The face is an ideal one, in a small cell with no other defect, and energies are electronic unless they say otherwise. The slab is Rh56, 10.0 Å thick with its lowest 16 atoms held, in a cell of 0.71 nm² by 23.6 Å. Its k-mesh is 3×3 for structures and 4×4 shifted for energies, which are extrapolated from a Gaussian smearing of 0.2 eV, and have a dipole correction. The slab's runs have no spin, and each state was tested for a magnet from one start in rev-vdW-DF2. Against rev-vdW-DF2's, lengths are +1.2% in RPBE, +1.2% in BEEF-vdW, -0.3% in r²SCAN+rVV10. The guest is counted from solid Ge, and the atom that it replaces from solid Rh.", "search": "One Rh atom was replaced in each of 4 of its planes. At each site, PET-MAD relaxed 32 starts up to 1.5 Å off the site, and DFT the lowest one or two that stayed within 2.4 Å of it and left the other atoms on theirs. Any structure in which whole planes of the film had slid was set aside, even if lower, since these values are for the unfaulted film. The guest may be lower between the atoms, on top of the face, or where a neighbour has filled the site, none of which is sought here, and nor is any barrier.", "known_errors": ["Our check against measurements, mostly quoted ones, had only lone atoms in pure metals, with no halogen and only two on a lattice site. It added the interstitials' zero-point energies. For the deepest H's energy against the enthalpy of solution in the bulk, in 14 cases (H), rev-vdW-DF2 was off by a mean 0.11 eV (24% of their mean size), and by 21% in the changes between them, which met our mark. The first figure is 42% in RPBE, 52% in BEEF-vdW and 23% in r²SCAN+rVV10. For the face's state against the deepest, beside the enthalpy of segregation, in 15 cases (C, S, Si and H), rev-vdW-DF2 was off by a mean 0.29 eV (23% of their mean size), and by 56% in the changes between them, which missed our mark. The first figure is 25% in RPBE, 25% in BEEF-vdW and 30% in r²SCAN+rVV10. Those on a lattice site were off by 0.70 eV (50%) and 0.75 eV (79%), against measurements that we had marked beforehand as weak.", "In random samples, the differences between a case's states and tops moved by a mean 0.01 eV (1% of their mean size) and at most 0.10 eV, in 174 cases, with two more k-points each way in rev-vdW-DF2. Lone atoms' formation energies then moved by a mean 0.01 eV (1% of their mean size) and at most 0.14 eV, in 171 cases. The Bader charges' grid wasn't tested.", "Our DFT code, a second code with its own datasets, differed on the energies between states and tops by a mean 0.02 eV (1% of their mean size) and at most 0.14 eV, in 122 cases, and in r²SCAN+rVV10 by a mean 0.02 eV (1% of their mean size) and at most 0.15 eV, in 122 cases. It didn't repeat the formation energies.", "On lattice sites, a larger slab moved those differences in rev-vdW-DF2 by a mean 0.11 eV (13% of their mean size) and at most 0.53 eV, in 18 cases, and the formation energies by a mean 0.09 eV (5% of their mean size) and at most 0.59 eV, in 20 cases.", "Between the atoms, a larger slab moved those differences in rev-vdW-DF2 by a mean 0.08 eV (4% of their mean size) and at most 0.37 eV, in 9 cases, and the formation energies by a mean 0.05 eV (4% of their mean size) and at most 0.20 eV, in 9 cases.", "With three times the starts, on the same potential, 1 of 119 states and 1 of 15 tops were new or over 0.05 eV lower."], "sites": [{"site_under_the_outermost_atoms_Å": 0.0, "the_guest_lies": "in the site", "formation_energy_eV": {"rev-vdW-DF2": -2.22, "RPBE": -2.02, "BEEF-vdW": -2.06, "r²SCAN+rVV10": -2.33, "range": "0.31 eV, 14% of their mean size", "signs": "agree"}, "energy_over_that_at_4.5_Å_eV": {"rev-vdW-DF2": -1.69, "RPBE": -1.46, "BEEF-vdW": -1.45, "r²SCAN+rVV10": -1.68, "range": "0.24 eV, 15% of their mean size", "signs": "agree"}, "in_rev-vdW-DF2": {"move_off_the_site_Å": 0.01, "height_over_the_clean_face's_outermost_atoms_Å": -0.01, "nearest_neighbours_Å": {"Rh": [2.6, 2.6, 2.63, 2.65, 2.65, 2.69, 2.7]}, "bader_charge_e": 0.3, "largest_move_of_a_film_atom_Å": 0.03, "it_and_its_neighbours_Å": "Ge 0.00 0.00 -0.01; Rh 0.90 1.00 -2.24; Rh -0.80 -1.08 -2.24; Rh 1.74 -1.42 -1.37; Rh -0.83 2.41 -0.72; Rh -2.53 0.33 -0.72; Rh 1.71 2.09 0.01; Rh -1.70 -2.09 0.01"}}, {"site_under_the_outermost_atoms_Å": 0.7, "the_guest_lies": "in the site", "formation_energy_eV": {"rev-vdW-DF2": -1.78, "RPBE": -1.67, "BEEF-vdW": -1.71, "r²SCAN+rVV10": -1.92, "range": "0.25 eV, 14% of their mean size", "signs": "agree"}, "energy_over_that_at_4.5_Å_eV": {"rev-vdW-DF2": -1.25, "RPBE": -1.12, "BEEF-vdW": -1.11, "r²SCAN+rVV10": -1.27, "range": "0.16 eV, 13% of their mean size", "signs": "agree"}, "in_rev-vdW-DF2": {"move_off_the_site_Å": 0.09, "height_over_the_clean_face's_outermost_atoms_Å": -0.66, "nearest_neighbours_Å": {"Rh": [2.59, 2.59, 2.62, 2.62, 2.68, 2.68, 2.73, 2.73, 2.79]}, "bader_charge_e": 0.41, "largest_move_of_a_film_atom_Å": 0.09, "it_and_its_neighbours_Å": "Ge 0.00 0.00 -0.66; Rh 0.83 -2.37 -0.01; Rh 2.49 -0.34 -0.01; Rh -0.79 2.39 -1.39; Rh -2.50 0.29 -1.39; Rh 0.90 0.99 -2.98; Rh -0.79 -1.08 -2.98; Rh 1.78 2.07 -0.71; Rh -1.67 -2.16 -0.71; Rh 1.77 -1.45 -2.25"}}, {"site_under_the_outermost_atoms_Å": 2.2, "the_guest_lies": "in the site", "formation_energy_eV": {"rev-vdW-DF2": -0.93, "RPBE": -0.94, "BEEF-vdW": -0.99, "r²SCAN+rVV10": -1.1, "range": "0.17 eV, 17% of their mean size", "signs": "agree"}, "energy_over_that_at_4.5_Å_eV": {"rev-vdW-DF2": -0.4, "RPBE": -0.39, "BEEF-vdW": -0.38, "r²SCAN+rVV10": -0.46, "range": "0.08 eV, 20% of their mean size", "signs": "agree"}, "in_rev-vdW-DF2": {"move_off_the_site_Å": 0.02, "height_over_the_clean_face's_outermost_atoms_Å": -2.24, "nearest_neighbours_Å": {"Rh": [2.57, 2.57, 2.64, 2.67, 2.68, 2.68, 2.69, 2.69, 2.7, 2.7, 2.76, 2.76]}, "bader_charge_e": 0.55, "largest_move_of_a_film_atom_Å": 0.05, "it_and_its_neighbours_Å": "Ge 0.00 0.00 -2.24; Rh 0.82 1.04 -0.04; Rh -0.86 -1.02 -0.04; Rh 1.69 -1.38 -3.72; Rh -1.70 1.39 -0.72; Rh 0.87 1.05 -4.55; Rh -0.85 -1.06 -4.55; Rh -0.86 2.44 -3.00; Rh -2.56 0.35 -3.00; Rh 1.73 2.07 -2.24; Rh -1.69 -2.11 -2.24; Rh 2.60 -0.36 -1.37; Rh 0.87 -2.47 -1.37"}}, {"site_under_the_outermost_atoms_Å": 4.5, "the_guest_lies": "in the site", "formation_energy_eV": {"rev-vdW-DF2": -0.53, "RPBE": -0.55, "BEEF-vdW": -0.61, "r²SCAN+rVV10": -0.65, "range": "0.12 eV, 21% of their mean size", "signs": "agree"}, "in_rev-vdW-DF2": {"move_off_the_site_Å": 0.01, "height_over_the_clean_face's_outermost_atoms_Å": -4.56, "nearest_neighbours_Å": {"Rh": [2.67, 2.67, 2.67, 2.67, 2.68, 2.68, 2.68, 2.7, 2.7, 2.72, 2.72, 2.72]}, "bader_charge_e": 0.48, "largest_move_of_a_film_atom_Å": 0.03, "it_and_its_neighbours_Å": "Ge 0.00 0.00 -4.56; Rh -0.82 -1.06 -6.86; Rh 0.87 1.02 -6.86; Rh -0.84 2.42 -5.30; Rh -2.54 0.34 -5.30; Rh -0.84 -1.04 -2.23; Rh 0.85 1.03 -2.23; Rh 1.71 -1.40 -6.07; Rh 2.55 -0.34 -3.75; Rh 0.85 -2.43 -3.75; Rh -1.72 1.40 -2.99; Rh 1.72 2.10 -4.54; Rh -1.71 -2.11 -4.54"}}], "run_times": ["rev-vdW-DF2 single points on a crystal at several volumes in VASP, 2 runs (1 to 2 atoms): 361 to 756 s each on 16 vCPUs (AMD EPYC).", "RPBE single points on a crystal at several volumes in VASP, 2 runs (1 to 2 atoms): 28 to 40 s each on 16 vCPUs (AMD EPYC, Intel Xeon).", "BEEF-vdW single points on a crystal at several volumes in VASP, 2 runs (1 to 2 atoms): 242 to 414 s each on 16 vCPUs (AMD EPYC, Intel Xeon).", "r²SCAN+rVV10 single points on a crystal at several volumes in VASP, 2 runs (1 to 2 atoms): 82 to 207 s each on 16 vCPUs (AMD EPYC).", "a search with the learned potential PET-MAD, 5 runs (56 atoms): 44 to 77 s each on 16 vCPUs (AMD EPYC, Intel Xeon).", "rev-vdW-DF2 relaxation of a slab in VASP, with the learned potential PET-MAD choosing the steps, 6 runs (56 atoms): 1,282 to 2,035 s each on 16 vCPUs (AMD EPYC).", "rev-vdW-DF2 single point on a slab in VASP, with Bader's charges by critic2, 5 runs (56 atoms): 820 to 1,684 s each on 16 vCPUs (AMD EPYC, Intel Xeon).", "RPBE, BEEF-vdW and r²SCAN+rVV10 single points on a slab in VASP, 5 runs (56 atoms): 3,254 to 6,065 s each on 16 vCPUs (AMD EPYC, Intel Xeon).", "rev-vdW-DF2 test for spin in VASP, 5 runs (56 atoms): 4,253 to 13,960 s each on 16 vCPUs (AMD EPYC, Intel Xeon)."]}